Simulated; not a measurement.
{"material": "Fm-3m ErAs(100) on Cmcm Fe₃Al₂Si₄(010)", "family": "joints between two conductors", "design": {"substrate": "Fe3Al2Si4", "film": "ErAs", "fit": 1}, "method": "One abrupt interface between two stoichiometric slabs in vacuum, at 0 K, with the film strained to the substrate. Indices are on the axes of each space group's standard setting. Each crystal was relaxed beforehand in r²SCAN+rVV10 in VASP. The learned potential PET-MAD ranked its faces and endings, and with D3 chose the arrangement, and but for magnetic metals and some other magnets set the film's thinning and inner displacements and each slab's far face, which DFT holds as they are. r²SCAN+rVV10 in our DFT code (PAW, 480 eV, dipole correction) relaxed up to 6 Å on each side of the interface, and the same atoms of each slab alone, for up to three pairs of endings. The values are those of the pair with the highest work of separation less the cost of its two cuts, which is the potential's less what the bare slabs gain in DFT.", "check_against_measurements": {"summary": "The works were compared with published values for 30 pairs. The 6 pairs of solid elements, whose values rest on estimated surface energies, were 0.27 J/m² off (root mean square), but the 24 of a metal on a carbide, nitride or boride, mostly measured as liquid drops and then raised by 28% (the median by which the solid metals' calculated surface energies exceed their liquids' measured surface tensions), were 1.3 J/m² too high on average, and their differences hardly beat predicting none (1.15 against 1.26 J/m²). The work functions of 41 faces, nearly all of elements, were 0.31 eV off, and 0.11 eV too low on average. Works between other compounds, and the distance, are unchecked. About a fifth of the library was added after this comparison: most of its magnets, ordered alloys and semimetals, every crystal of over 24 atoms, and those with Pr, Nd or a noble gas.", "properties": {"work of separation": {"bar": "missed, with an error in a change of 1.18 J/m², against a bar of 0.45 and 1.44 for predicting no change", "least_change_taken_as_resolved": "1.45 J/m²"}, "contact potential": {"bar": "missed, with an error in a change of 0.41 eV, against a bar of 0.30 and 0.82 for predicting no change", "least_change_taken_as_resolved": "0.45 eV"}}}, "known_limit": "Where our DFT code holds a lanthanide's 4f shell in the core, it uses pslibrary's PAW files with an added f projector. That projector was set by agreement with VASP, so a repeat in VASP isn't wholly independent.", "warnings": ["The 4f electrons of Er are held in the core, as for a trivalent atom, by pslibrary's PAW files with an added f projector that was set by agreement with VASP.", "Nothing tests how far the two crystals would react in time, or whether this interface could be grown. Other faces, endings or oxygen contents can give very different values."], "caution": "Some of these results are doubtful; see the notes after them.", "substrate": {"formula": "Fe3Al2Si4", "space_group": "Cmcm", "lattice_lengths_A": [3.621, 12.104, 9.961], "face": "(010)", "cells_in_the_ending": 1, "outer_planes_before_relaxing": "Al₂Si, Fe₃ at 1.2 Å, Si₂ at 1.6 Å, Si₂ at 2.5 Å", "on_the_relaxed_bare_face": "each element's outermost atom lies at a depth of 0.0 Å for Si, 0.2 Å for Al and 1.2 Å for Fe", "bare_work_function_eV": 3.88}, "film": {"formula": "ErAs", "space_group": "Fm-3m", "lattice_lengths_A": [5.739, 5.739, 5.739], "face": "(100)", "cells_in_the_ending": 1, "outer_planes_before_relaxing": "ErAs, ErAs at 2.9 Å", "on_the_relaxed_bare_face": "each element's outermost atom lies at a depth of 0.0 Å for As and 0.2 Å for Er", "note": "The lattice lengths are the unstrained crystal's, and the bare levels the strained film's.", "bare_work_function_eV": 4.09}, "fit": "9 cells of ErAs(100) on 4 of Fe₃Al₂Si₄(010), with [02-1] along [20-1], in 144.3 Å² and 234 atoms; the film is strained by +1.5% and −4.1% in the plane and +0.6% along its normal", "values": {"work_of_separation_J_per_m2": 1.36, "shortest_distance_across_A": 2.26, "contact_potential_eV": 0.21}, "standard_errors": {}, "definitions": {"work_of_separation_J_per_m2": "The energy to part the interface into two relaxed slabs, with the film still strained.", "shortest_distance_across_A": "The shortest distance between an atom of the substrate and one of the film.", "contact_potential_eV": "The film's work function less the substrate's, on the bare faces that join."}, "search": ["the learned potential PET-MAD, with D3's dispersion, relaxed 30 placings of 3 pairs of endings, and has a work of separation of 1.45 J/m² for this one", "Fe₃Al₂Si₄ ends, before relaxing and in one cell of its face, in Al₂Si, Fe₃ at 1.2 Å, Si₂ at 1.6 Å, Si₂ at 2.5 Å", "ErAs ends, before relaxing and in one cell of its face, in ErAs, ErAs at 2.9 Å", "the potential has no spin, and was given Y in place of Er"], "other_endings": ["in the same DFT with Fe₃Al₂Si₄ ending in Al₂, Fe₃ at 1.1 Å, Si₂ at 1.5 Å, Si₂ at 2.3 Å, which ranks 0.11 J/m² behind: contact potential −0.01 eV and work of separation 1.39 J/m², with a bare work function of 4.10 eV for Fe₃Al₂Si₄ and As–Al nearest across (its joined cell's furthest atom, of As, moved 0.99 Å)", "in the same DFT with Fe₃Al₂Si₄ ending in Si, Al₂Si at 1.2 Å, Fe₃ at 2.4 Å, Si₂ at 2.7 Å, which ranks 0.37 J/m² behind: contact potential −1.01 eV and work of separation 1.08 J/m², with a bare work function of 5.10 eV for Fe₃Al₂Si₄ and As–Al nearest across (its joined cell's furthest atom, of Al, moved 1.72 Å; less sure, for a rearranged joined cell)"], "bonding": "shortest distance across 2.26 Å (As–Si, the film's atom first); contacts within 1.17 times their covalent radii and 0.7 Å of both atoms' shortest: As–Si 2.8 per nm² at 2.26–2.62 Å, As–Al 3.5 per nm² at 2.58–2.70 Å, Er–Si 2.8 per nm² at 2.84–3.40 Å, Er–Fe 2.8 per nm² at 2.91–3.69 Å, Er–Al 5.5 per nm² at 3.04–3.36 Å", "structure": {"cell_A": [[7.241, 9.961, 0.0], [-7.241, 9.961, 0.0], [0.0, 0.0, 38.4]], "symbols": "Si Al Al Fe Fe Fe Si Si Si Si Si Si Fe Fe Fe Al Al Si Si Al Al Fe Fe Fe Si Si Si Si Si Si Fe Fe Fe Al Al Si Si Al Al Fe Fe Fe Si Si Si Si Si Si Fe Fe Fe Al Al Si Si Al Al Fe Fe Fe Si Si Si Si Si Si Fe Fe Fe Al Al Si Si Al Al Fe Fe Fe Si Si Si Si Si Si Fe Fe Fe Al Al Si Si Al Al Fe Fe Fe Si Si Si Si Si Si Fe Fe Fe Al Al Si Si Al Al Fe Fe Fe Si Si Si Si Si Si Fe Fe Fe Al Al Si Si Al Al Fe Fe Fe Si Si Si Si Si Si Fe Fe Fe Al Al Si Er As Er As Er As Er As Er As Er As Er As Er As Er As Er As Er As Er As Er As Er As Er As Er As Er As Er As Er As Er As Er As Er As Er As Er As Er As Er As Er As Er As Er As Er As Er As Er As Er As Er As Er As Er As Er As Er As Er As Er As Er As Er As Er As Er As Er As", "substrate_atoms": 144, "positions_from_the_learned_potential_A": [[3.62, 7.47, 6.7], [-1.81, 11.09, 6.85], [-1.82, 13.81, 6.85], [-3.62, 12.45, 7.89], [-1.82, 16.2, 7.93], [5.43, 8.71, 7.92], [-3.62, 14.81, 8.22], [-3.62, 10.1, 8.22], [-0.0, 17.44, 9.02], [-1.81, 12.45, 9.25], [-1.81, 15.08, 9.94], [5.43, 9.82, 9.94], [-3.62, 13.7, 10.31], [-3.62, 11.21, 10.31], [5.43, 7.47, 10.35], [3.62, 8.88, 11.43], [3.62, 6.06, 11.43], [-1.81, 12.45, 11.58], [5.43, 7.48, 12.6], [0.02, 11.03, 12.81], [0.03, 13.84, 12.78], [-1.8, 12.43, 13.85], [0.02, 16.23, 13.87], [-0.04, 18.71, 13.91], [-1.77, 14.82, 14.2], [-1.78, 10.08, 14.29], [-1.81, 17.43, 14.86], [-3.64, 12.39, 15.21], [-3.51, 15.06, 15.93], [3.66, 9.68, 15.97], [-1.57, 13.71, 16.18], [-1.79, 11.23, 16.29], [-0.17, 17.5, 16.34], [5.46, 9.0, 17.53], [-1.81, 15.87, 17.51], [0.09, 11.95, 17.57], [-0.0, 7.47, 6.7], [-5.43, 11.09, 6.85], [1.81, 3.85, 6.85], [0.0, 2.49, 7.89], [1.81, 6.24, 7.93], [1.81, 8.71, 7.92], [-0.0, 4.85, 8.22], [-0.0, 0.14, 8.22], [3.62, 7.48, 9.02], [1.81, 2.49, 9.25], [1.81, 5.12, 9.94], [1.81, 9.82, 9.94], [-0.0, 3.74, 10.31], [-0.0, 1.25, 10.31], [1.81, 7.47, 10.35], [-0.0, 8.88, 11.43], [-0.0, 6.06, 11.43], [1.81, 2.49, 11.58], [1.81, 7.47, 12.68], [-3.63, 11.05, 12.82], [-3.65, 13.84, 12.82], [1.71, 2.49, 13.96], [3.62, 6.2, 13.9], [3.62, 8.7, 13.88], [1.8, 4.84, 14.34], [-5.45, 10.05, 14.28], [1.88, 7.5, 15.05], [-0.05, 2.48, 15.7], [-0.02, 5.09, 16.01], [0.02, 9.82, 16.08], [1.92, 3.76, 16.42], [-5.43, 11.13, 16.31], [3.81, 7.41, 16.34], [1.9, 8.8, 17.48], [1.85, 6.16, 17.27], [-3.18, 13.04, 17.49], [-0.0, 17.43, 6.7], [1.81, 11.09, 6.85], [1.81, 13.81, 6.85], [0.0, 12.45, 7.89], [1.81, 16.2, 7.93], [-5.43, 8.71, 7.92], [-0.0, 14.81, 8.22], [-0.0, 10.1, 8.22], [-3.62, 7.48, 9.02], [1.81, 12.45, 9.25], [1.81, 15.08, 9.94], [-5.43, 9.82, 9.94], [-0.0, 13.7, 10.31], [-0.0, 11.21, 10.31], [-5.43, 7.47, 10.35], [-0.0, 18.85, 11.43], [-0.0, 16.02, 11.43], [1.81, 12.45, 11.58], [-5.43, 7.48, 12.67], [3.61, 11.06, 12.8], [3.63, 13.86, 12.82], [1.81, 12.45, 13.89], [-3.66, 6.22, 13.94], [-3.62, 8.69, 13.91], [1.8, 14.77, 14.34], [1.83, 10.11, 14.34], [1.75, 17.41, 15.03], [0.03, 12.35, 15.2], [-0.01, 15.26, 15.94], [7.14, 9.91, 15.98], [1.55, 13.71, 16.43], [2.0, 11.18, 16.4], [-3.63, 7.42, 16.36], [-5.46, 8.81, 17.23], [1.69, 16.13, 17.52], [3.47, 12.92, 17.54], [-3.62, 7.47, 6.7], [5.43, 11.09, 6.85], [-1.82, 3.85, 6.85], [3.62, 12.45, 7.89], [-1.82, 6.24, 7.93], [-1.81, 8.71, 7.92], [3.62, 14.81, 8.22], [3.62, 10.1, 8.22], [-0.0, 7.48, 9.02], [-1.81, 2.49, 9.25], [-1.81, 5.12, 9.94], [-1.81, 9.82, 9.94], [3.62, 13.7, 10.31], [3.62, 11.21, 10.31], [-1.81, 7.47, 10.35], [-3.62, 8.88, 11.43], [-3.62, 6.06, 11.43], [5.43, 12.45, 11.58], [-1.81, 7.47, 12.67], [-0.0, 1.09, 12.81], [-0.01, 3.91, 12.83], [-1.73, 2.51, 13.88], [0.02, 6.24, 13.96], [0.03, 8.72, 13.95], [-1.82, 4.88, 14.31], [5.4, 10.14, 14.27], [-1.81, 7.47, 15.01], [3.62, 12.49, 15.16], [-3.69, 5.12, 16.08], [-3.59, 9.79, 15.94], [-1.92, 3.76, 16.28], [5.22, 11.25, 16.3], [0.01, 7.53, 16.37], [-1.96, 8.9, 17.52], [-1.69, 6.08, 17.49], [-5.21, 12.25, 18.18], [-3.37, 6.28, 31.54], [-0.56, 5.73, 31.7], [-0.56, 5.72, 28.73], [-3.37, 6.28, 28.7], [-3.37, 6.28, 25.8], [-0.56, 5.72, 25.8], [-0.59, 5.68, 22.88], [-3.38, 6.28, 22.89], [-3.41, 6.34, 20.06], [-0.65, 5.6, 19.89], [-0.16, 8.49, 31.54], [2.66, 7.94, 31.7], [2.66, 7.94, 28.73], [-0.15, 8.49, 28.7], [-0.15, 8.49, 25.8], [2.66, 7.94, 25.8], [2.63, 7.96, 22.87], [-0.16, 8.48, 22.87], [-0.14, 8.37, 20.03], [2.63, 7.91, 19.85], [3.06, 10.71, 31.54], [5.88, 10.15, 31.7], [5.88, 10.15, 28.73], [3.06, 10.71, 28.7], [3.06, 10.7, 25.8], [5.88, 10.15, 25.8], [5.86, 10.19, 22.87], [3.06, 10.71, 22.78], [3.07, 10.72, 19.81], [5.9, 10.18, 19.75], [-0.96, 2.96, 31.54], [-5.38, 12.37, 31.7], [-5.38, 12.37, 28.73], [-0.96, 2.96, 28.7], [-0.96, 2.96, 25.8], [-5.38, 12.36, 25.8], [-5.4, 12.37, 23.05], [-0.96, 2.94, 22.91], [-0.98, 2.98, 18.84], [1.62, 2.43, 20.37], [2.26, 5.17, 31.54], [-2.17, 14.58, 31.7], [-2.17, 14.58, 28.73], [2.26, 5.17, 28.7], [2.26, 5.17, 25.8], [-2.17, 14.58, 25.8], [-2.15, 14.59, 22.87], [2.25, 5.19, 22.89], [2.21, 5.1, 20.1], [-2.17, 14.66, 19.85], [-1.76, 17.35, 31.54], [1.05, 16.79, 31.7], [1.05, 16.79, 28.73], [-1.76, 17.35, 28.7], [-1.76, 17.35, 25.8], [1.05, 16.79, 25.8], [1.07, 16.76, 22.89], [-1.77, 17.37, 22.92], [-1.76, 17.39, 20.15], [1.06, 16.8, 19.94], [-5.79, 9.6, 31.54], [-2.97, 9.05, 31.7], [-2.97, 9.04, 28.73], [-5.79, 9.6, 28.7], [-5.79, 9.6, 25.8], [-2.97, 9.04, 25.8], [-2.94, 9.06, 22.89], [-5.78, 9.59, 22.91], [-5.78, 9.64, 20.13], [-2.94, 9.09, 19.93], [-2.57, 11.81, 31.54], [0.25, 11.26, 31.7], [0.25, 11.26, 28.73], [-2.57, 11.81, 28.7], [-2.57, 11.81, 25.8], [0.25, 11.26, 25.8], [0.25, 11.27, 22.87], [-2.57, 11.84, 22.87], [-2.56, 11.82, 19.98], [0.24, 11.22, 19.93], [0.65, 14.03, 31.54], [3.47, 13.47, 31.7], [3.47, 13.47, 28.73], [0.65, 14.03, 28.7], [0.65, 14.03, 25.8], [3.47, 13.47, 25.8], [3.5, 13.44, 22.87], [0.66, 14.02, 22.8], [0.7, 14.01, 19.85], [3.56, 13.47, 19.93]], "relaxed_positions_A": [[3.62, 7.47, 6.7], [-1.81, 11.09, 6.85], [-1.82, 13.81, 6.85], [-3.62, 12.45, 7.89], [-1.82, 16.2, 7.93], [5.43, 8.71, 7.92], [-3.62, 14.81, 8.22], [-3.62, 10.1, 8.22], [-0.0, 17.44, 9.02], [-1.81, 12.45, 9.25], [-1.81, 15.08, 9.94], [5.43, 9.82, 9.94], [-3.62, 13.7, 10.31], [-3.62, 11.21, 10.31], [5.43, 7.47, 10.35], [3.62, 8.88, 11.43], [3.62, 6.06, 11.43], [-1.81, 12.45, 11.58], [5.43, 7.48, 12.64], [0.01, 11.04, 12.83], [0.02, 13.85, 12.81], [-1.82, 12.45, 13.88], [0.02, 16.22, 13.91], [-0.03, 18.7, 13.93], [-1.79, 14.82, 14.25], [-1.78, 10.11, 14.34], [-1.81, 17.44, 14.95], [-3.6, 12.43, 15.36], [-3.56, 15.1, 15.96], [3.63, 9.7, 16.03], [-1.68, 13.72, 16.22], [-1.75, 11.24, 16.34], [-0.06, 17.49, 16.33], [5.45, 8.95, 17.57], [-1.82, 16.01, 17.48], [0.08, 11.93, 17.62], [-0.0, 7.47, 6.7], [-5.43, 11.09, 6.85], [1.81, 3.85, 6.85], [0.0, 2.49, 7.89], [1.81, 6.24, 7.93], [1.81, 8.71, 7.92], [-0.0, 4.85, 8.22], [-0.0, 0.14, 8.22], [3.62, 7.48, 9.02], [1.81, 2.49, 9.25], [1.81, 5.12, 9.94], [1.81, 9.82, 9.94], [-0.0, 3.74, 10.31], [-0.0, 1.25, 10.31], [1.81, 7.47, 10.35], [-0.0, 8.88, 11.43], [-0.0, 6.06, 11.43], [1.81, 2.49, 11.58], [1.81, 7.47, 12.68], [-3.63, 11.06, 12.85], [-3.65, 13.84, 12.85], [1.73, 2.5, 13.99], [3.61, 6.22, 13.91], [3.62, 8.7, 13.92], [1.8, 4.84, 14.37], [-5.44, 10.04, 14.3], [1.81, 7.5, 15.06], [-0.05, 2.48, 15.79], [-0.02, 5.09, 16.08], [0.02, 9.82, 16.1], [1.92, 3.76, 16.48], [-5.42, 11.16, 16.27], [3.69, 7.43, 16.32], [1.86, 8.8, 17.55], [1.82, 6.17, 17.39], [-3.14, 13.28, 17.77], [-0.0, 17.43, 6.7], [1.81, 11.09, 6.85], [1.81, 13.81, 6.85], [0.0, 12.45, 7.89], [1.81, 16.2, 7.93], [-5.43, 8.71, 7.92], [-0.0, 14.81, 8.22], [-0.0, 10.1, 8.22], [-3.62, 7.48, 9.02], [1.81, 12.45, 9.25], [1.81, 15.08, 9.94], [-5.43, 9.82, 9.94], [-0.0, 13.7, 10.31], [-0.0, 11.21, 10.31], [-5.43, 7.47, 10.35], [-0.0, 18.85, 11.43], [-0.0, 16.02, 11.43], [1.81, 12.45, 11.58], [-5.43, 7.47, 12.68], [3.62, 11.06, 12.82], [3.64, 13.86, 12.84], [1.8, 12.45, 13.9], [-3.65, 6.21, 13.96], [-3.6, 8.7, 13.94], [1.81, 14.76, 14.38], [1.82, 10.13, 14.37], [1.81, 17.41, 15.04], [0.02, 12.43, 15.24], [-0.0, 15.21, 16.0], [7.15, 9.9, 16.04], [1.62, 13.68, 16.48], [1.96, 11.19, 16.44], [-3.6, 7.42, 16.39], [-5.42, 8.84, 17.26], [1.69, 16.13, 17.6], [3.52, 12.84, 17.58], [-3.62, 7.47, 6.7], [5.43, 11.09, 6.85], [-1.82, 3.85, 6.85], [3.62, 12.45, 7.89], [-1.82, 6.24, 7.93], [-1.81, 8.71, 7.92], [3.62, 14.81, 8.22], [3.62, 10.1, 8.22], [-0.0, 7.48, 9.02], [-1.81, 2.49, 9.25], [-1.81, 5.12, 9.94], [-1.81, 9.82, 9.94], [3.62, 13.7, 10.31], [3.62, 11.21, 10.31], [-1.81, 7.47, 10.35], [-3.62, 8.88, 11.43], [-3.62, 6.06, 11.43], [5.43, 12.45, 11.58], [-1.81, 7.48, 12.67], [-0.0, 1.09, 12.84], [-0.01, 3.91, 12.86], [-1.71, 2.51, 13.91], [0.01, 6.24, 13.98], [0.02, 8.73, 13.97], [-1.83, 4.85, 14.37], [5.4, 10.15, 14.34], [-1.81, 7.46, 15.02], [3.63, 12.48, 15.18], [-3.69, 5.12, 16.14], [-3.57, 9.82, 15.99], [-1.9, 3.75, 16.35], [5.21, 11.25, 16.36], [-0.04, 7.53, 16.41], [-1.93, 8.9, 17.56], [-1.71, 6.04, 17.57], [-5.07, 12.14, 18.17], [-3.44, 6.19, 31.53], [-0.62, 5.63, 31.69], [-0.63, 5.63, 28.73], [-3.44, 6.19, 28.69], [-3.44, 6.18, 25.79], [-0.62, 5.63, 25.79], [-0.65, 5.59, 22.95], [-3.44, 6.17, 22.93], [-3.47, 6.24, 20.19], [-0.71, 5.54, 19.96], [-0.22, 8.4, 31.53], [2.59, 7.85, 31.69], [2.59, 7.85, 28.73], [-0.22, 8.4, 28.69], [-0.22, 8.4, 25.79], [2.59, 7.84, 25.79], [2.56, 7.86, 22.94], [-0.24, 8.39, 22.92], [-0.21, 8.28, 20.13], [2.53, 7.81, 19.96], [2.99, 10.61, 31.53], [5.81, 10.06, 31.69], [5.81, 10.06, 28.73], [3.0, 10.61, 28.69], [3.0, 10.61, 25.79], [5.81, 10.06, 25.79], [5.79, 10.09, 22.94], [2.99, 10.61, 22.84], [3.0, 10.64, 19.94], [5.82, 10.05, 19.87], [-1.03, 2.87, 31.53], [-5.45, 12.27, 31.69], [-5.45, 12.27, 28.73], [-1.03, 2.87, 28.69], [-1.03, 2.86, 25.79], [-5.45, 12.27, 25.79], [-5.47, 12.27, 23.06], [-1.03, 2.85, 22.9], [-1.07, 2.87, 19.0], [1.54, 2.31, 20.34], [2.19, 5.08, 31.53], [-2.23, 14.49, 31.69], [-2.23, 14.49, 28.73], [2.19, 5.08, 28.69], [2.19, 5.08, 25.79], [-2.23, 14.49, 25.79], [-2.23, 14.48, 22.95], [2.18, 5.09, 22.94], [2.12, 5.02, 20.22], [-2.26, 14.57, 19.87], [-1.83, 17.26, 31.53], [0.98, 16.7, 31.69], [0.98, 16.7, 28.73], [-1.83, 17.25, 28.69], [-1.83, 17.25, 25.79], [0.98, 16.7, 25.79], [1.0, 16.66, 22.96], [-1.84, 17.26, 22.95], [-1.84, 17.31, 20.23], [1.0, 16.68, 20.05], [-5.86, 9.51, 31.53], [-3.04, 8.95, 31.69], [-3.04, 8.95, 28.73], [-5.86, 9.51, 28.69], [-5.85, 9.51, 25.79], [-3.04, 8.95, 25.79], [-3.02, 8.96, 22.95], [-5.86, 9.48, 22.95], [-5.88, 9.51, 20.24], [-3.03, 8.98, 19.97], [-2.64, 11.72, 31.53], [0.18, 11.17, 31.69], [0.18, 11.17, 28.73], [-2.64, 11.72, 28.69], [-2.64, 11.72, 25.79], [0.18, 11.17, 25.79], [0.18, 11.18, 22.93], [-2.64, 11.74, 22.89], [-2.62, 11.69, 20.06], [0.17, 11.13, 20.0], [0.58, 13.93, 31.53], [3.4, 13.38, 31.69], [3.4, 13.38, 28.73], [0.58, 13.93, 28.69], [0.58, 13.93, 25.79], [3.4, 13.38, 25.79], [3.44, 13.34, 22.94], [0.59, 13.92, 22.85], [0.66, 13.92, 19.97], [3.48, 13.38, 19.99]], "largest_force_eV_per_A": 0.046}, "notes_on_the_results": {"warnings": ["ErAs has few states at its Fermi level, which its faces, strain or doping can therefore move, and it's calculated without spin–orbit coupling.", "The joined cell has rearranged, moving an atom of Si in Fe₃Al₂Si₄ by 2.3 Å, and another search could end elsewhere."]}, "run_times": ["structure search with the learned potential PET-MAD and D3 (234 atoms): 546 s on 16 vCPUs (Intel Xeon).", "r²SCAN+rVV10 relaxation of a slab in our DFT code, 7 runs (90 to 234 atoms): 114 to 1,992 s each on 16 vCPUs (AMD EPYC, Intel Xeon).", "r²SCAN+rVV10 single point of a slab in our DFT code, 3 runs (234 atoms): 603 to 942 s each on 60 vCPUs (Intel Xeon).", "r²SCAN+rVV10 single point of a slab in our DFT code, 4 runs (90 to 144 atoms): 98 to 352 s each on 16 vCPUs (AMD EPYC, Intel Xeon)."]}